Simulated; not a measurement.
{"series": "Responses to fields and strains: HfO2 with 4 X on cation sites and 2 W on cation sites, in a cell of 32 formula units, stress-free", "what_changes": "the element X", "about": "These values are gathered from the members' own records, and the series may have further members that aren't given here. A pair of members is compared in the methods that have both. The methods disagree on it if two put it in opposite orders, each by more than any stated margin, and it's otherwise too close to tell if one is within that margin. Signs are counted likewise. A percentage is null where the mean size is within the margin. Agreement between methods doesn't show that they're right.", "quantities": [{"quantity": "the polar phase's mean static permittivity", "methods_and_checks": ["DFT, for one domain at 0 K, from structures that the learned potential PET-MAD proposed. Each functional has its own relaxations. Against measurements, the static permittivity of stress-free cells in r²SCAN+rVV10 had errors of −31 to +145% (8 values) in HfO2 and its alloys and −11 to +27% (6 values) in ZrO2 and its alloys."], "members": [{"member": "Al", "r²SCAN+rVV10": 24.6, "PBEsol": 25.8, "LDA": 23.2}, {"member": "Sc", "r²SCAN+rVV10": 22.5, "r²SCAN": 23.3, "PBEsol": 24.0, "LDA": 22.6, "HSE06": 22.6}, {"member": "Y", "r²SCAN+rVV10": 22.6, "r²SCAN": 23.5, "PBEsol": 24.1, "LDA": 22.7, "HSE06": 22.8}, {"member": "La", "r²SCAN+rVV10": 25.3, "r²SCAN": 27.0, "PBEsol": 27.0, "LDA": 25.5, "HSE06": 26.6}], "agreement": {"margin": 0.3, "all methods": {"on_each_member's_sign": {"agree": 4, "disagree": 0}, "on_each_pair's_order": {"agree": 5, "disagree": 0, "too_close_to_tell": 1}}, "PBEsol against r²SCAN+rVV10": {"on_each_member's_sign": {"agree": 4, "disagree": 0}, "on_each_pair's_order": {"agree": 5, "disagree": 0, "too_close_to_tell": 1}, "mean_difference": 1.47, "mean_absolute_difference_as_percent_of_the_mean_size": 6.2, "mean_absolute_difference_in_changes_between_members_as_percent_of_their_mean_size": 14.4}, "LDA against r²SCAN+rVV10": {"on_each_member's_sign": {"agree": 4, "disagree": 0}, "on_each_pair's_order": {"agree": 5, "disagree": 0, "too_close_to_tell": 1}, "mean_difference": -0.25, "mean_absolute_difference_as_percent_of_the_mean_size": 1.9, "mean_absolute_difference_in_changes_between_members_as_percent_of_their_mean_size": 46.2}, "r²SCAN against r²SCAN+rVV10": {"on_each_member's_sign": {"agree": 3, "disagree": 0}, "on_each_pair's_order": {"agree": 2, "disagree": 0, "too_close_to_tell": 1}, "mean_difference": 1.13, "mean_absolute_difference_as_percent_of_the_mean_size": 4.8, "mean_absolute_difference_in_changes_between_members_as_percent_of_their_mean_size": 32.1}, "HSE06 against r²SCAN+rVV10": {"on_each_member's_sign": {"agree": 3, "disagree": 0}, "on_each_pair's_order": {"agree": 2, "disagree": 0, "too_close_to_tell": 1}, "mean_difference": 0.533, "mean_absolute_difference_as_percent_of_the_mean_size": 2.3, "mean_absolute_difference_in_changes_between_members_as_percent_of_their_mean_size": 42.9}}}, {"quantity": "the polar phase's e33, in C/m²", "methods_and_checks": ["DFT, for one domain at 0 K, from structures that the learned potential PET-MAD proposed. Each functional has its own relaxations. Signs are for an axis along the polarisation, as counted from the fluorite structure. This quantity wasn't checked against measurements in HfO2 or ZrO2."], "members": [{"member": "Al", "r²SCAN+rVV10": -2.07, "PBEsol": -2.02, "LDA": -1.93}, {"member": "Sc", "r²SCAN+rVV10": -1.59, "r²SCAN": -1.55, "PBEsol": -1.53, "LDA": -1.6, "HSE06": -1.61}, {"member": "Y", "r²SCAN+rVV10": -1.65, "r²SCAN": -1.57, "PBEsol": -1.56, "LDA": -1.67, "HSE06": -1.57}, {"member": "La", "r²SCAN+rVV10": -1.8, "r²SCAN": -1.87, "PBEsol": -1.66, "LDA": -1.8, "HSE06": -2.03}], "agreement": {"margin": 0.015, "all methods": {"on_each_member's_sign": {"agree": 4, "disagree": 0}, "on_each_pair's_order": {"agree": 5, "disagree": 1}}, "PBEsol against r²SCAN+rVV10": {"on_each_member's_sign": {"agree": 4, "disagree": 0}, "on_each_pair's_order": {"agree": 6, "disagree": 0}, "mean_difference": 0.085, "mean_absolute_difference_as_percent_of_the_mean_size": 4.8, "mean_absolute_difference_in_changes_between_members_as_percent_of_their_mean_size": 18.9}, "LDA against r²SCAN+rVV10": {"on_each_member's_sign": {"agree": 4, "disagree": 0}, "on_each_pair's_order": {"agree": 6, "disagree": 0}, "mean_difference": 0.0275, "mean_absolute_difference_as_percent_of_the_mean_size": 2.4, "mean_absolute_difference_in_changes_between_members_as_percent_of_their_mean_size": 30.8}, "r²SCAN against r²SCAN+rVV10": {"on_each_member's_sign": {"agree": 3, "disagree": 0}, "on_each_pair's_order": {"agree": 3, "disagree": 0}, "mean_difference": 0.0167, "mean_absolute_difference_as_percent_of_the_mean_size": 3.8, "mean_absolute_difference_in_changes_between_members_as_percent_of_their_mean_size": 71.4}, "HSE06 against r²SCAN+rVV10": {"on_each_member's_sign": {"agree": 3, "disagree": 0}, "on_each_pair's_order": {"agree": 2, "disagree": 1}, "mean_difference": -0.0567, "mean_absolute_difference_as_percent_of_the_mean_size": 6.5, "mean_absolute_difference_in_changes_between_members_as_percent_of_their_mean_size": 147.6}}}, {"quantity": "the polar phase's d33 with its plane clamped, in pm/V", "methods_and_checks": ["DFT, for one domain at 0 K, from structures that the learned potential PET-MAD proposed. Each functional has its own relaxations. Signs are for an axis along the polarisation, as counted from the fluorite structure. This quantity wasn't checked against measurements in HfO2 or ZrO2."], "members": [{"member": "Al", "r²SCAN+rVV10": -5.85, "PBEsol": -6.2, "LDA": -5.29}, {"member": "Sc", "r²SCAN+rVV10": -4.11, "r²SCAN": -4.03, "PBEsol": -4.13, "LDA": -4.14, "HSE06": -4.17}, {"member": "Y", "r²SCAN+rVV10": -4.52, "r²SCAN": -4.33, "PBEsol": -4.45, "LDA": -4.57, "HSE06": -4.26}, {"member": "La", "r²SCAN+rVV10": -5.42, "r²SCAN": -5.96, "PBEsol": -5.13, "LDA": -5.35, "HSE06": -6.83}], "agreement": {"margin": 0.05, "all methods": {"on_each_member's_sign": {"agree": 4, "disagree": 0}, "on_each_pair's_order": {"agree": 5, "disagree": 1}}, "PBEsol against r²SCAN+rVV10": {"on_each_member's_sign": {"agree": 4, "disagree": 0}, "on_each_pair's_order": {"agree": 6, "disagree": 0}, "mean_difference": -0.0025, "mean_absolute_difference_as_percent_of_the_mean_size": 3.7, "mean_absolute_difference_in_changes_between_members_as_percent_of_their_mean_size": 32.8}, "LDA against r²SCAN+rVV10": {"on_each_member's_sign": {"agree": 4, "disagree": 0}, "on_each_pair's_order": {"agree": 5, "disagree": 1}, "mean_difference": 0.137, "mean_absolute_difference_as_percent_of_the_mean_size": 3.6, "mean_absolute_difference_in_changes_between_members_as_percent_of_their_mean_size": 31.5}, "r²SCAN against r²SCAN+rVV10": {"on_each_member's_sign": {"agree": 3, "disagree": 0}, "on_each_pair's_order": {"agree": 3, "disagree": 0}, "mean_difference": -0.09, "mean_absolute_difference_as_percent_of_the_mean_size": 5.8, "mean_absolute_difference_in_changes_between_members_as_percent_of_their_mean_size": 55.7}, "HSE06 against r²SCAN+rVV10": {"on_each_member's_sign": {"agree": 3, "disagree": 0}, "on_each_pair's_order": {"agree": 3, "disagree": 0}, "mean_difference": -0.403, "mean_absolute_difference_as_percent_of_the_mean_size": 12.3, "mean_absolute_difference_in_changes_between_members_as_percent_of_their_mean_size": 127.5}}}, {"quantity": "the tetragonal phase's mean static permittivity", "methods_and_checks": ["DFT, for one domain at 0 K, from structures that the learned potential PET-MAD proposed. Each functional has its own relaxations. Against measurements, the static permittivity of stress-free cells in r²SCAN+rVV10 had errors of −31 to +145% (8 values) in HfO2 and its alloys and −11 to +27% (6 values) in ZrO2 and its alloys."], "members": [{"member": "Al", "note": "In every method the tetragonal cell has distorted with the cell's own period, and only 42 to 54% of the Hf and Zr that could have eight bonds keep them. That can halve its permittivity.", "r²SCAN+rVV10": 29.8, "r²SCAN": 32.6, "PBEsol": 32.1, "LDA": 29.9}, {"member": "Sc", "note": "In every method the tetragonal cell has distorted with the cell's own period, and only 35 to 46% of the Hf and Zr that could have eight bonds keep them. That can halve its permittivity. The tetragonal phase's atoms moved further after its cell was relaxed, which leaves a stress of 0.8 GPa in r²SCAN+rVV10.", "r²SCAN+rVV10": 32.0, "r²SCAN": 36.6, "PBEsol": 40.3, "LDA": 31.0, "HSE06": 33.0}, {"member": "Y", "note": "In every method the tetragonal cell has distorted with the cell's own period, and only 35 to 38% of the Hf and Zr that could have eight bonds keep them. That can halve its permittivity.", "r²SCAN+rVV10": 28.4, "r²SCAN": 30.4, "PBEsol": 30.4, "LDA": 28.2, "HSE06": 29.0}, {"member": "La", "note": "In every method the tetragonal cell has distorted with the cell's own period, and only 31 to 46% of the Hf and Zr that could have eight bonds keep them. That can halve its permittivity.", "r²SCAN+rVV10": 34.4, "r²SCAN": 35.6, "PBEsol": 33.2, "LDA": 35.9, "HSE06": 35.9}], "agreement": {"margin": 0.3, "all methods": {"on_each_member's_sign": {"agree": 4, "disagree": 0}, "on_each_pair's_order": {"agree": 5, "disagree": 1}}, "r²SCAN against r²SCAN+rVV10": {"on_each_member's_sign": {"agree": 4, "disagree": 0}, "on_each_pair's_order": {"agree": 5, "disagree": 1}, "mean_difference": 2.65, "mean_absolute_difference_as_percent_of_the_mean_size": 8.5, "mean_absolute_difference_in_changes_between_members_as_percent_of_their_mean_size": 54.5}, "PBEsol against r²SCAN+rVV10": {"on_each_member's_sign": {"agree": 4, "disagree": 0}, "on_each_pair's_order": {"agree": 5, "disagree": 1}, "mean_difference": 2.85, "mean_absolute_difference_as_percent_of_the_mean_size": 11.1, "mean_absolute_difference_in_changes_between_members_as_percent_of_their_mean_size": 142.6}, "LDA against r²SCAN+rVV10": {"on_each_member's_sign": {"agree": 4, "disagree": 0}, "on_each_pair's_order": {"agree": 6, "disagree": 0}, "mean_difference": 0.1, "mean_absolute_difference_as_percent_of_the_mean_size": 2.2, "mean_absolute_difference_in_changes_between_members_as_percent_of_their_mean_size": 38.6}, "HSE06 against r²SCAN+rVV10": {"on_each_member's_sign": {"agree": 3, "disagree": 0}, "on_each_pair's_order": {"agree": 3, "disagree": 0}, "mean_difference": 1.03, "mean_absolute_difference_as_percent_of_the_mean_size": 3.3, "mean_absolute_difference_in_changes_between_members_as_percent_of_their_mean_size": 15.0}}}, {"quantity": "the monoclinic phase's mean static permittivity", "methods_and_checks": ["DFT, for one domain at 0 K, from structures that the learned potential PET-MAD proposed. Each functional has its own relaxations. Against measurements, the static permittivity of stress-free cells in r²SCAN+rVV10 had errors of −31 to +145% (8 values) in HfO2 and its alloys and −11 to +27% (6 values) in ZrO2 and its alloys."], "members": [{"member": "Al", "r²SCAN+rVV10": 19.2, "r²SCAN": 19.6, "PBEsol": 19.8, "LDA": 19.0, "HSE06": 19.7}, {"member": "Sc", "r²SCAN+rVV10": 18.5, "r²SCAN": 18.9, "PBEsol": 19.5, "LDA": 18.6, "HSE06": 18.3}, {"member": "Y", "r²SCAN+rVV10": 18.5, "r²SCAN": 19.1, "PBEsol": 19.6, "LDA": 18.5, "HSE06": 18.5}, {"member": "La", "note": "In every method the monoclinic cell lies 31 to 38% of the way from the pure phase to the tetragonal phase, so its permittivity can be far from an undistorted one's.", "r²SCAN+rVV10": 26.7, "r²SCAN": 25.3, "PBEsol": 26.8, "LDA": 24.7, "HSE06": 24.4}], "agreement": {"margin": 0.2, "all methods": {"on_each_member's_sign": {"agree": 4, "disagree": 0}, "on_each_pair's_order": {"agree": 4, "disagree": 0, "too_close_to_tell": 2}}, "r²SCAN against r²SCAN+rVV10": {"on_each_member's_sign": {"agree": 4, "disagree": 0}, "on_each_pair's_order": {"agree": 5, "disagree": 0, "too_close_to_tell": 1}, "mean_difference": 0.0, "mean_absolute_difference_as_percent_of_the_mean_size": 3.4, "mean_absolute_difference_in_changes_between_members_as_percent_of_their_mean_size": 23.7}, "PBEsol against r²SCAN+rVV10": {"on_each_member's_sign": {"agree": 4, "disagree": 0}, "on_each_pair's_order": {"agree": 4, "disagree": 0, "too_close_to_tell": 2}, "mean_difference": 0.7, "mean_absolute_difference_as_percent_of_the_mean_size": 3.4, "mean_absolute_difference_in_changes_between_members_as_percent_of_their_mean_size": 13.4}, "LDA against r²SCAN+rVV10": {"on_each_member's_sign": {"agree": 4, "disagree": 0}, "on_each_pair's_order": {"agree": 5, "disagree": 0, "too_close_to_tell": 1}, "mean_difference": -0.525, "mean_absolute_difference_as_percent_of_the_mean_size": 2.8, "mean_absolute_difference_in_changes_between_members_as_percent_of_their_mean_size": 25.7}, "HSE06 against r²SCAN+rVV10": {"on_each_member's_sign": {"agree": 4, "disagree": 0}, "on_each_pair's_order": {"agree": 5, "disagree": 0, "too_close_to_tell": 1}, "mean_difference": -0.5, "mean_absolute_difference_as_percent_of_the_mean_size": 3.6, "mean_absolute_difference_in_changes_between_members_as_percent_of_their_mean_size": 34.0}}}]}